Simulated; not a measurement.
{"material": "amorphous Hf₀.₇Ta₀.₃O₂.₁₅ on SiGe₃", "family": "amorphous insulators on silicon, germanium and other cubic channels", "design": {"channel": "SiGe3", "host": "Hf", "guest": "Ta", "share": 0.3, "nitrogen": 0}, "what": "one periodic stack of amorphous Hf₀.₇Ta₀.₃O₂.₁₅ and SiGe₃(001), with two interfaces", "formula": "Hf28Ta12Ge64O102Si24", "method": "A stack is periodic, with two abrupt interfaces on SiGe₃(001), and has no native oxide, interlayer, hydrogen or fixed charge. The insulator has just enough extra anions to take the electrons of the faces' cut bonds. The channel is an unstrained, ordered cell of eight atoms, and not a random alloy. The insulator was melted and quenched between the faces by the learned potential PET-MAD, with every mass set to 25 u, under restraints that keep the channel whole, its back bonds free of anions, the anions apart and the film unpolarised. Then r²SCAN relaxed it for up to about eight steps at one k-point, with the channel's inner planes held, and lined up the two sides by the potentials at their atoms. The insulator's edges are medians over 6 cells of the glass alone, which PET-MAD quenched and r²SCAN relaxed. They are from PBE0 with 1/ε∞ of exact exchange, in one snapshot of PET-MAD's zero-point and 300 K vibrations. The channel's edges are HSE06's at r²SCAN's lattice, with the valence edge raised as spin–orbit coupling raises r²SCAN's. The code is our DFT code, but for the channel's lattice and spin–orbit shift and the glass's ε∞, which are VASP's.", "check_against_measurements": {"summary": "This method failed its check, against internal photoemission from one group on 12 channels and photoemission from seven groups on silicon. Between channels, a change in the insulator's conduction edge over the channel's valence edge was 0.68 eV off (root mean square), where 0.5 was allowed and predicting no change gives 0.70. A change of insulator was 0.69 eV off for electrons, against 0.64, and 0.87 for holes, against 0.92. Without silica, both were about twice as far off as predicting no change. Against internal photoemission, the conduction edges of insulators other than silica lay 0.5 eV too low on silicon, on average, and 0.5 eV too high on germanium. Barriers for holes were 0.7 eV too high on average, and Al₂O₃'s and HfO₂'s on silicon 0.9 to 2.3 eV too high. Nine of the alloy channels weren't compared, SiGe among them. The channel's gap, which the barrier for electrons subtracts, is unchecked, as are the density, the permittivity and the bonds.", "properties": {}}, "caveats": ["The potential feels no long-range field, and it sets where the ions near the interface end up, and so the interface's dipole. Melting eight pairs again in r²SCAN moved their mean barriers by up to 0.7 eV, and the standard errors leave that out.", "A stack has a gap if r²SCAN gives it over 0.3 eV at its one k-point. The others are averaged in, and the mean is unsound if they are the majority.", "By our own rule, a cell is partly crystallised if its cations' strongest Bragg peak is over half a perfect crystal's. Glassy ones have 0.15 to 0.4 of it, and some lie between.", "The hybrid's gaps of these glasses can miss those of real films by about 2 eV either way. Silica's is 9.9 eV against a measured 8.9 (Afanas'ev and Stesmans, 2000)."], "this_stack": {"electron_barrier_ev": 2.173, "hole_barrier_ev": 2.772, "r2scan_gap_at_one_k_point_ev": 0.068}, "mean_of_all_stacks": {"electron_barrier_ev": 1.61, "hole_barrier_ev": 3.33, "percent_with_a_gap": 90.0}, "partly_crystallised": false, "strongest_bragg_peak_of_the_cations": 0.173, "mean_atom_of_the_channel_faces": {"bonds_to_insulator_anions": 2.0, "bonds_to_insulator_cations": 0.0, "bonds_along_the_face": 0.0, "share_with_under_four_bonds": 0.062}, "largest_force_left_ev_angstrom": 0.414, "quench_ps": 13.8, "structure_from_learned_potential": {"lattice_angstrom": [[11.229, 0.0, 0.0], [0.0, 11.229, 0.0], [0.0, 0.0, 32.039]], "sites_fractional": [["Ge", 0.9747, 0.9811, 0.4394], ["Ge", 0.2787, 0.2709, 0.4318], ["Ge", 0.0154, 0.5312, 0.4376], ["Ge", 0.2467, 0.7476, 0.4463], ["Ge", 0.5171, 0.0256, 0.437], ["Ge", 0.7341, 0.2362, 0.4336], ["Ge", 0.4707, 0.4873, 0.4212], ["Ge", 0.7585, 0.7546, 0.4323], ["Ge", 0.3784, 0.1238, 0.3897], ["Ge", 0.3508, 0.6359, 0.3883], ["Ge", 0.8741, 0.1208, 0.3924], ["Ge", 0.8749, 0.6222, 0.3893], ["Si", 0.1226, 0.3794, 0.3957], ["Si", 0.1308, 0.8792, 0.3974], ["Si", 0.6277, 0.3765, 0.3895], ["Si", 0.6195, 0.8768, 0.3939], ["Si", 0.2467, 0.9987, 0.3515], ["Si", 0.2403, 0.4954, 0.3491], ["Si", 0.7464, 0.9964, 0.3508], ["Si", 0.7501, 0.4986, 0.349], ["Ge", 0.001, 0.2521, 0.3522], ["Ge", 0.0058, 0.7567, 0.3513], ["Ge", 0.5039, 0.2508, 0.3482], ["Ge", 0.4982, 0.7511, 0.3506], ["Ge", 0.1264, 0.1236, 0.3067], ["Ge", 0.3736, 0.3764, 0.3067], ["Ge", 0.1264, 0.6236, 0.3067], ["Ge", 0.3736, 0.8764, 0.3067], ["Ge", 0.6264, 0.1236, 0.3067], ["Ge", 0.8736, 0.3764, 0.3067], ["Ge", 0.6264, 0.6236, 0.3067], ["Ge", 0.8736, 0.8764, 0.3067], ["Ge", 0.0014, 0.9986, 0.2619], ["Ge", 0.2486, 0.2514, 0.2619], ["Ge", 0.0014, 0.4986, 0.2619], ["Ge", 0.2486, 0.7514, 0.2619], ["Ge", 0.5014, 0.9986, 0.2619], ["Ge", 0.7486, 0.2514, 0.2619], ["Ge", 0.5014, 0.4986, 0.2619], ["Ge", 0.7486, 0.7514, 0.2619], ["Ge", 0.3736, 0.1236, 0.2181], ["Ge", 0.3736, 0.6236, 0.2181], ["Ge", 0.8736, 0.1236, 0.2181], ["Ge", 0.8736, 0.6236, 0.2181], ["Si", 0.1264, 0.3764, 0.2181], ["Si", 0.1264, 0.8764, 0.2181], ["Si", 0.6264, 0.3764, 0.2181], ["Si", 0.6264, 0.8764, 0.2181], ["Si", 0.2486, 0.9986, 0.1752], ["Si", 0.2486, 0.4986, 0.1752], ["Si", 0.7486, 0.9986, 0.1752], ["Si", 0.7486, 0.4986, 0.1752], ["Ge", 0.0014, 0.2514, 0.1752], ["Ge", 0.0014, 0.7514, 0.1752], ["Ge", 0.5014, 0.2514, 0.1752], ["Ge", 0.5014, 0.7514, 0.1752], ["Ge", 0.1264, 0.1236, 0.1314], ["Ge", 0.3736, 0.3764, 0.1314], ["Ge", 0.1264, 0.6236, 0.1314], ["Ge", 0.3736, 0.8764, 0.1314], ["Ge", 0.6264, 0.1236, 0.1314], ["Ge", 0.8736, 0.3764, 0.1314], ["Ge", 0.6264, 0.6236, 0.1314], ["Ge", 0.8736, 0.8764, 0.1314], ["Ge", 0.9988, 0.0029, 0.0845], ["Ge", 0.2429, 0.256, 0.0855], ["Ge", 0.0039, 0.5065, 0.0819], ["Ge", 0.2451, 0.754, 0.0837], ["Ge", 0.5008, 0.0018, 0.0875], ["Ge", 0.7494, 0.2503, 0.0866], ["Ge", 0.5016, 0.5045, 0.0844], ["Ge", 0.7478, 0.7506, 0.0842], ["Ge", 0.3679, 0.1226, 0.0452], ["Ge", 0.3585, 0.6138, 0.0389], ["Ge", 0.8643, 0.1223, 0.0408], ["Ge", 0.8715, 0.6276, 0.0355], ["Si", 0.1347, 0.385, 0.0362], ["Si", 0.1192, 0.8846, 0.0375], ["Si", 0.6391, 0.3803, 0.0422], ["Si", 0.6267, 0.8862, 0.0429], ["Si", 0.2724, 0.9832, 0.9985], ["Si", 0.2743, 0.4218, 0.9787], ["Si", 0.7492, 0.9945, 0.9945], ["Si", 0.7744, 0.4743, 0.9934], ["Ge", 0.98, 0.2686, 0.0011], ["Ge", 0.9626, 0.7917, 0.991], ["Ge", 0.4878, 0.2657, 0.0059], ["Ge", 0.4771, 0.7765, 0.0038], ["O", 0.6886, 0.5189, 0.8238], ["Ta", 0.5707, 0.168, 0.6027], ["Ta", 0.5746, 0.6352, 0.5111], ["O", 0.9498, 0.5205, 0.4871], ["O", 0.4864, 0.5232, 0.5396], ["Ta", 0.2842, 0.5871, 0.8948], ["Hf", 0.2498, 0.3338, 0.8259], ["Hf", 0.431, 0.2745, 0.7437], ["O", 0.5474, 0.2733, 0.6957], ["O", 0.6228, 0.1381, 0.4508], ["O", 0.2133, 0.728, 0.8109], ["O", 0.8482, 0.8893, 0.5981], ["O", 0.1511, 0.48, 0.8073], ["O", 0.3921, 0.9015, 0.5935], ["O", 0.4749, 0.2091, 0.9526], ["Ta", 0.3193, 0.1714, 0.9206], ["O", 0.9324, 0.6378, 0.5889], ["Hf", 0.6561, 0.9278, 0.7582], ["Ta", 0.8213, 0.0809, 0.8411], ["O", 0.136, 0.2199, 0.7925], ["O", 0.191, 0.1728, 0.6422], ["O", 0.3358, 0.1152, 0.7343], ["Hf", 0.8688, 0.6289, 0.5282], ["O", 0.3984, 0.224, 0.8076], ["Ta", 0.8811, 0.2807, 0.5324], ["Hf", 0.5276, 0.9494, 0.5401], ["O", 0.4931, 0.9309, 0.7843], ["O", 0.5005, 0.7758, 0.5202], ["O", 0.2407, 0.5739, 0.711], ["Hf", 0.912, 0.8074, 0.8864], ["O", 0.0631, 0.64, 0.7581], ["O", 0.9217, 0.7921, 0.5231], ["Hf", 0.6936, 0.4902, 0.8916], ["O", 0.8719, 0.4417, 0.8821], ["O", 0.1269, 0.6008, 0.883], ["Ta", 0.744, 0.3924, 0.7874], ["O", 0.4509, 0.1076, 0.8874], ["O", 0.7635, 0.5311, 0.7464], ["O", 0.1278, 0.6372, 0.4442], ["O", 0.8338, 0.1397, 0.556], ["O", 0.7132, 0.5286, 0.9523], ["Hf", 0.9724, 0.9793, 0.7256], ["Hf", 0.2313, 0.9829, 0.6241], ["Ta", 0.3039, 0.3094, 0.6296], ["O", 0.4144, 0.463, 0.626], ["O", 0.8144, 0.2533, 0.8128], ["O", 0.9056, 0.8913, 0.6722], ["O", 0.5433, 0.593, 0.886], ["O", 0.9445, 0.689, 0.8379], ["O", 0.7106, 0.5132, 0.6352], ["O", 0.3219, 0.8244, 0.7499], ["Hf", 0.9568, 0.2735, 0.9003], ["O", 0.6925, 0.9389, 0.5177], ["O", 0.6056, 0.8652, 0.6714], ["O", 0.9233, 0.8352, 0.7554], ["O", 0.5271, 0.8604, 0.8568], ["O", 0.3031, 0.9827, 0.8273], ["O", 0.8611, 0.8717, 0.4387], ["O", 0.9412, 0.0801, 0.7868], ["Hf", 0.2541, 0.5839, 0.7727], ["O", 0.5138, 0.1288, 0.55], ["Ta", 0.473, 0.8122, 0.6367], ["O", 0.3321, 0.4548, 0.8649], ["O", 0.6086, 0.3257, 0.5901], ["Hf", 0.0075, 0.5109, 0.8459], ["O", 0.8318, 0.9612, 0.882], ["O", 0.4284, 0.6443, 0.793], ["O", 0.2332, 0.1782, 0.87], ["O", 0.7008, 0.5913, 0.5504], ["Ta", 0.3761, 0.5338, 0.6819], ["O", 0.6174, 0.9853, 0.5992], ["O", 0.3544, 0.9348, 0.671], ["O", 0.1638, 0.4002, 0.6372], ["O", 0.7015, 0.1371, 0.6483], ["O", 0.3638, 0.8787, 0.9862], ["O", 0.9907, 0.1361, 0.8603], ["Ta", 0.2735, 0.963, 0.7245], ["Ta", 0.5773, 0.7502, 0.8967], ["O", 0.0843, 0.3577, 0.8666], ["O", 0.9202, 0.3281, 0.6402], ["O", 0.0431, 0.9021, 0.8471], ["Hf", 0.9421, 0.5439, 0.7307], ["O", 0.6421, 0.1103, 0.8489], ["O", 0.1338, 0.9664, 0.6883], ["O", 0.206, 0.0506, 0.5668], ["O", 0.382, 0.3815, 0.4486], ["O", 0.7559, 0.9609, 0.8048], ["O", 0.4529, 0.9829, 0.4832], ["O", 0.7992, 0.1912, 0.8944], ["Hf", 0.0597, 0.2855, 0.6707], ["O", 0.8721, 0.374, 0.9767], ["O", 0.2959, 0.3078, 0.5703], ["O", 0.2503, 0.0517, 0.9528], ["O", 0.3557, 0.7298, 0.8789], ["O", 0.5461, 0.5821, 0.4559], ["O", 0.5439, 0.7712, 0.9526], ["O", 0.333, 0.412, 0.7719], ["Hf", 0.7407, 0.9596, 0.648], ["O", 0.3383, 0.3563, 0.6904], ["O", 0.2414, 0.1906, 0.4763], ["O", 0.9417, 0.6102, 0.6702], ["Hf", 0.6221, 0.1697, 0.91], ["O", 0.6786, 0.0653, 0.9586], ["O", 0.6137, 0.3413, 0.8966], ["Hf", 0.4776, 0.0741, 0.8231], ["O", 0.9276, 0.4383, 0.7908], ["Hf", 0.2047, 0.1968, 0.5359], ["O", 0.5075, 0.5523, 0.7148], ["O", 0.7374, 0.6869, 0.4819], ["Hf", 0.5739, 0.5059, 0.5955], ["O", 0.7433, 0.7288, 0.8908], ["Hf", 0.3755, 0.8136, 0.8173], ["Hf", 0.128, 0.0569, 0.8261], ["O", 0.8041, 0.2922, 0.4798], ["Hf", 0.9704, 0.2547, 0.7684], ["O", 0.4236, 0.1754, 0.6287], ["Hf", 0.045, 0.789, 0.7965], ["O", 0.0271, 0.214, 0.952], ["O", 0.0322, 0.3915, 0.7207], ["O", 0.6471, 0.7523, 0.7568], ["O", 0.862, 0.4226, 0.5621], ["O", 0.9957, 0.7627, 0.9378], ["Hf", 0.6873, 0.1896, 0.7119], ["O", 0.807, 0.3014, 0.7353], ["O", 0.1273, 0.9581, 0.7677], ["O", 0.4062, 0.4017, 0.9973], ["O", 0.996, 0.162, 0.7128], ["O", 0.5484, 0.6969, 0.6056], ["O", 0.9666, 0.0285, 0.4913], ["Hf", 0.8543, 0.9519, 0.5359], ["O", 0.5872, 0.1195, 0.7585], ["O", 0.2583, 0.3161, 0.9431], ["Hf", 0.5892, 0.5975, 0.7691], ["O", 0.278, 0.5468, 0.9523], ["O", 0.7654, 0.0153, 0.7137], ["O", 0.5872, 0.3713, 0.7703], ["O", 0.8446, 0.8971, 0.9767], ["O", 0.3734, 0.6921, 0.6578], ["Hf", 0.9691, 0.7787, 0.6289], ["O", 0.1191, 0.849, 0.6141], ["O", 0.0441, 0.2673, 0.5284], ["Hf", 0.8738, 0.4925, 0.6239]]}, "structure_after_r2scan": {"lattice_angstrom": [[11.229, 0.0, 0.0], [0.0, 11.229, 0.0], [0.0, 0.0, 32.039]], "sites_fractional": [["Ge", 0.9791, 0.9783, 0.4414], ["Ge", 0.2825, 0.2747, 0.4327], ["Ge", 0.0193, 0.5288, 0.4423], ["Ge", 0.2412, 0.7451, 0.4509], ["Ge", 0.5186, 0.0261, 0.4418], ["Ge", 0.7302, 0.2329, 0.4332], ["Ge", 0.4732, 0.486, 0.4226], ["Ge", 0.7683, 0.7587, 0.4388], ["Ge", 0.3801, 0.1218, 0.3921], ["Ge", 0.3492, 0.6382, 0.3913], ["Ge", 0.8732, 0.1163, 0.3933], ["Ge", 0.8781, 0.624, 0.3934], ["Si", 0.1245, 0.3816, 0.3972], ["Si", 0.1323, 0.8747, 0.3982], ["Si", 0.6269, 0.3749, 0.3892], ["Si", 0.6218, 0.8751, 0.3987], ["Si", 0.2469, 0.9979, 0.3522], ["Si", 0.2439, 0.4977, 0.3502], ["Si", 0.7452, 0.9928, 0.3519], ["Si", 0.7522, 0.5007, 0.3502], ["Ge", 0.0017, 0.2516, 0.3529], ["Ge", 0.0063, 0.7559, 0.3523], ["Ge", 0.5027, 0.2482, 0.3486], ["Ge", 0.4996, 0.7504, 0.3524], ["Ge", 0.1264, 0.1236, 0.3067], ["Ge", 0.3736, 0.3764, 0.3067], ["Ge", 0.1264, 0.6236, 0.3067], ["Ge", 0.3736, 0.8764, 0.3067], ["Ge", 0.6264, 0.1236, 0.3067], ["Ge", 0.8736, 0.3764, 0.3067], ["Ge", 0.6264, 0.6236, 0.3067], ["Ge", 0.8736, 0.8764, 0.3067], ["Ge", 0.0014, 0.9986, 0.2619], ["Ge", 0.2486, 0.2514, 0.2619], ["Ge", 0.0014, 0.4986, 0.2619], ["Ge", 0.2486, 0.7514, 0.2619], ["Ge", 0.5014, 0.9986, 0.2619], ["Ge", 0.7486, 0.2514, 0.2619], ["Ge", 0.5014, 0.4986, 0.2619], ["Ge", 0.7486, 0.7514, 0.2619], ["Ge", 0.3736, 0.1236, 0.2181], ["Ge", 0.3736, 0.6236, 0.2181], ["Ge", 0.8736, 0.1236, 0.2181], ["Ge", 0.8736, 0.6236, 0.2181], ["Si", 0.1264, 0.3764, 0.2181], ["Si", 0.1264, 0.8764, 0.2181], ["Si", 0.6264, 0.3764, 0.2181], ["Si", 0.6264, 0.8764, 0.2181], ["Si", 0.2486, 0.9986, 0.1752], ["Si", 0.2486, 0.4986, 0.1752], ["Si", 0.7486, 0.9986, 0.1752], ["Si", 0.7486, 0.4986, 0.1752], ["Ge", 0.0014, 0.2514, 0.1752], ["Ge", 0.0014, 0.7514, 0.1752], ["Ge", 0.5014, 0.2514, 0.1752], ["Ge", 0.5014, 0.7514, 0.1752], ["Ge", 0.1264, 0.1236, 0.1314], ["Ge", 0.3736, 0.3764, 0.1314], ["Ge", 0.1264, 0.6236, 0.1314], ["Ge", 0.3736, 0.8764, 0.1314], ["Ge", 0.6264, 0.1236, 0.1314], ["Ge", 0.8736, 0.3764, 0.1314], ["Ge", 0.6264, 0.6236, 0.1314], ["Ge", 0.8736, 0.8764, 0.1314], ["Ge", 0.0014, 0.9979, 0.086], ["Ge", 0.2452, 0.253, 0.0867], ["Ge", 0.0034, 0.5047, 0.0836], ["Ge", 0.2451, 0.7509, 0.0841], ["Ge", 0.5024, 0.9969, 0.0889], ["Ge", 0.751, 0.2482, 0.0883], ["Ge", 0.5024, 0.5, 0.0856], ["Ge", 0.7493, 0.748, 0.0863], ["Ge", 0.3687, 0.1153, 0.0473], ["Ge", 0.3645, 0.6126, 0.0406], ["Ge", 0.8667, 0.1178, 0.0444], ["Ge", 0.8681, 0.6238, 0.0382], ["Si", 0.1318, 0.3799, 0.0392], ["Si", 0.1166, 0.8753, 0.0384], ["Si", 0.6368, 0.3748, 0.0446], ["Si", 0.6271, 0.8783, 0.0454], ["Si", 0.2724, 0.9735, 0.0032], ["Si", 0.273, 0.4079, 0.9839], ["Si", 0.7516, 0.989, 0.001], ["Si", 0.7719, 0.4691, 0.9984], ["Ge", 0.9804, 0.2618, 0.0054], ["Ge", 0.9583, 0.7801, 0.9925], ["Ge", 0.4901, 0.2556, 0.0089], ["Ge", 0.4825, 0.7691, 0.0048], ["O", 0.6748, 0.478, 0.828], ["Ta", 0.5648, 0.1703, 0.6137], ["Ta", 0.5812, 0.6263, 0.5121], ["O", 0.9508, 0.5032, 0.4915], ["O", 0.495, 0.5106, 0.5394], ["Ta", 0.3104, 0.5397, 0.8955], ["Hf", 0.2623, 0.2872, 0.8254], ["Hf", 0.4425, 0.237, 0.7394], ["O", 0.5664, 0.2552, 0.6866], ["O", 0.6255, 0.1368, 0.4565], ["O", 0.2176, 0.695, 0.8084], ["O", 0.8537, 0.9238, 0.5947], ["O", 0.163, 0.4356, 0.811], ["O", 0.3892, 0.8875, 0.5945], ["O", 0.4762, 0.2083, 0.9554], ["Ta", 0.3211, 0.1555, 0.9262], ["O", 0.9351, 0.6085, 0.5953], ["Hf", 0.6368, 0.9097, 0.751], ["Ta", 0.812, 0.0429, 0.8405], ["O", 0.137, 0.1762, 0.7975], ["O", 0.1838, 0.1498, 0.6448], ["O", 0.3274, 0.0912, 0.7332], ["Hf", 0.8703, 0.6057, 0.5345], ["O", 0.407, 0.1778, 0.8074], ["Ta", 0.8837, 0.274, 0.5291], ["Hf", 0.5245, 0.9317, 0.5438], ["O", 0.4897, 0.9219, 0.7869], ["O", 0.4978, 0.7609, 0.5223], ["O", 0.2481, 0.5391, 0.7136], ["Hf", 0.8985, 0.7641, 0.8841], ["O", 0.0656, 0.5903, 0.7626], ["O", 0.9274, 0.7769, 0.542], ["Hf", 0.6968, 0.472, 0.8948], ["O", 0.8744, 0.4085, 0.8861], ["O", 0.1522, 0.5546, 0.8839], ["Ta", 0.7421, 0.3549, 0.7919], ["O", 0.4532, 0.0695, 0.8993], ["O", 0.7646, 0.4991, 0.7548], ["O", 0.1166, 0.6436, 0.4572], ["O", 0.8304, 0.1323, 0.5494], ["O", 0.7171, 0.5171, 0.9558], ["Hf", 0.9692, 0.9326, 0.7206], ["Hf", 0.2401, 0.9744, 0.6214], ["Ta", 0.2949, 0.294, 0.6338], ["O", 0.4061, 0.4552, 0.6281], ["O", 0.8149, 0.2145, 0.8168], ["O", 0.9044, 0.8403, 0.665], ["O", 0.5247, 0.5494, 0.898], ["O", 0.947, 0.6419, 0.8397], ["O", 0.7055, 0.4953, 0.6372], ["O", 0.3322, 0.8046, 0.7495], ["Hf", 0.953, 0.2346, 0.9004], ["O", 0.6894, 0.9222, 0.5214], ["O", 0.6038, 0.8534, 0.6832], ["O", 0.9267, 0.7937, 0.7539], ["O", 0.519, 0.8367, 0.8576], ["O", 0.2926, 0.9401, 0.8332], ["O", 0.867, 0.8709, 0.4591], ["O", 0.9446, 0.0383, 0.7919], ["Hf", 0.2586, 0.5392, 0.7748], ["O", 0.543, 0.1035, 0.5624], ["Ta", 0.4818, 0.8111, 0.6395], ["O", 0.3423, 0.3949, 0.8701], ["O", 0.5935, 0.3194, 0.5954], ["Hf", 0.019, 0.4685, 0.849], ["O", 0.8125, 0.9123, 0.8779], ["O", 0.429, 0.6058, 0.7957], ["O", 0.2476, 0.151, 0.8746], ["O", 0.7018, 0.5879, 0.5553], ["Ta", 0.387, 0.5249, 0.6835], ["O", 0.6081, 0.9055, 0.6068], ["O", 0.3565, 0.9181, 0.6712], ["O", 0.1513, 0.3732, 0.6436], ["O", 0.7038, 0.1042, 0.6441], ["O", 0.368, 0.8728, 0.9914], ["O", 0.9898, 0.0878, 0.8652], ["Ta", 0.2686, 0.938, 0.7241], ["Ta", 0.5536, 0.7167, 0.8967], ["O", 0.0848, 0.3141, 0.8696], ["O", 0.9028, 0.2888, 0.6455], ["O", 0.0318, 0.8546, 0.8475], ["Hf", 0.9444, 0.4892, 0.7369], ["O", 0.6336, 0.0807, 0.8521], ["O", 0.1314, 0.9316, 0.6876], ["O", 0.2196, 0.0464, 0.5653], ["O", 0.3861, 0.3827, 0.4516], ["O", 0.7401, 0.9524, 0.7974], ["O", 0.4541, 0.9863, 0.489], ["O", 0.7981, 0.1455, 0.8972], ["Hf", 0.0491, 0.2493, 0.6739], ["O", 0.8734, 0.3712, 0.9874], ["O", 0.2947, 0.2997, 0.574], ["O", 0.2439, 0.0396, 0.9582], ["O", 0.3692, 0.691, 0.8772], ["O", 0.5574, 0.5768, 0.4567], ["O", 0.5398, 0.7616, 0.952], ["O", 0.3439, 0.3682, 0.7731], ["Hf", 0.7448, 0.9276, 0.6484], ["O", 0.3518, 0.3297, 0.6907], ["O", 0.2461, 0.1955, 0.4774], ["O", 0.9355, 0.5325, 0.679], ["Hf", 0.6241, 0.1458, 0.9134], ["O", 0.6762, 0.0613, 0.967], ["O", 0.6304, 0.3168, 0.903], ["Hf", 0.4623, 0.0328, 0.8351], ["O", 0.9313, 0.3927, 0.7971], ["Hf", 0.2081, 0.1947, 0.5364], ["O", 0.5177, 0.5195, 0.7182], ["O", 0.7489, 0.6798, 0.4873], ["Hf", 0.5682, 0.5019, 0.5978], ["O", 0.7218, 0.6805, 0.8882], ["Hf", 0.3774, 0.7821, 0.813], ["Hf", 0.1167, 0.0107, 0.8272], ["O", 0.8112, 0.2934, 0.4762], ["Hf", 0.9732, 0.2109, 0.7717], ["O", 0.4063, 0.1509, 0.6315], ["Hf", 0.0453, 0.7454, 0.7957], ["O", 0.0152, 0.2033, 0.956], ["O", 0.046, 0.3405, 0.728], ["O", 0.6336, 0.7329, 0.7641], ["O", 0.8522, 0.4062, 0.5629], ["O", 0.9724, 0.7391, 0.9391], ["Hf", 0.7046, 0.1701, 0.706], ["O", 0.8157, 0.275, 0.7391], ["O", 0.1257, 0.9181, 0.7681], ["O", 0.3981, 0.3865, 0.0076], ["O", 0.9948, 0.1191, 0.7157], ["O", 0.5388, 0.6762, 0.6117], ["O", 0.9856, 0.0327, 0.4928], ["Hf", 0.8547, 0.9498, 0.5308], ["O", 0.5849, 0.09, 0.7411], ["O", 0.2534, 0.295, 0.9524], ["Hf", 0.5952, 0.5719, 0.7712], ["O", 0.2913, 0.5253, 0.9545], ["O", 0.7836, 0.9905, 0.7102], ["O", 0.595, 0.3168, 0.7706], ["O", 0.8481, 0.8939, 0.9831], ["O", 0.3899, 0.6851, 0.6685], ["Hf", 0.9681, 0.7859, 0.6079], ["O", 0.1257, 0.8468, 0.6078], ["O", 0.0472, 0.2646, 0.5332], ["Hf", 0.8683, 0.46, 0.6285]]}, "definitions": "The barrier for holes is the channel's valence edge less the insulator's, and that for electrons is the insulator's conduction edge less the channel's. By our own rule, the glass's valence edge passes over one filled level for every 20 anions, which in oxides usually puts it 0.2 to 0.7 eV under the highest, and with nitrogen can put it further. Its conduction edge passes over up to as many empty levels that are spread over fewer than ten atoms.", "run_times": ["r²SCAN and HSE06 on the channel's crystal in our DFT code (8 atoms): 227 s on 16 vCPUs (AMD EPYC).", "melt, quench and vibrations of the glass with PET-MAD, 6 runs (104 atoms): 1,465 to 3,469 s each on 4 vCPUs (AMD EPYC, Intel Xeon).", "r²SCAN relaxation of the glass in our DFT code, 6 runs (104 atoms): 164 to 480 s each on 16 vCPUs (AMD EPYC).", "levels of the glass in our DFT code, once with HSE06 and twice with dielectric-dependent PBE0, 6 runs (104 atoms): 425 to 805 s each on 16 vCPUs (AMD EPYC, Intel Xeon).", "melt and quench of the insulator on the channel with PET-MAD, 10 runs (230 atoms): 568 to 1,726 s each on 16 vCPUs (AMD EPYC, Intel Xeon).", "r²SCAN relaxation of the stack in our DFT code, 10 runs (230 atoms): 247 to 760 s each on 16 vCPUs (Intel Xeon)."]}